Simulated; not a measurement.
{"formula": "Ba3MgAg2", "space_group": "P4/mmm", "property": "orbital make-up of the electronic states", "method": {"name": "r²SCAN, with Löwdin's projections of the states", "program": "our DFT code", "known_error": "In our tests on 61 crystals, our DFT code and VASP agreed within 0.05 eV on a centre and 1 point on a share nine times in ten, but another choice of orbitals often changes a share by 10 to 60% of itself, and typically moves a centre by 0.1 eV, or by 0.3 for an early metal's d and 0.7 for a metal's p."}, "notes": ["Our DFT code projects the states on free atoms' orbitals, made orthogonal by Löwdin's method, and our own script averages over energy, so counts and shares are approximate.", "A shell's centre is the mean energy of the middle 80% of its filled states, over all its element's atoms, and its marks are the means around their 10% and 90% points. Its count includes its share of the bonds, so a formally empty shell has one too.", "Energies are from the Fermi level, and states are counted down to −12 eV, or −17 for Ba 5p. A shell may have gaps between its marks, so its centre is a mean and needn't be a level. Weight in a distant band can pull a mark far out, and the centre too.", "Densities of states are of both spins, and are converged to about 5%, except beside narrow peaks and in dips. Those at the Fermi level are averaged over about 0.1 eV, so beside a steep edge they take in its tail.", "The rest of the states lies in shells that aren't named, such as most elements' outer s, or in no orbital, as between the atoms. Most metals' empty p shells aren't projected on, so their neighbours' counts and shares take in part of that weight.", "The empty d shell of Ba is projected on for the shares, and not for the counts.", "The d shell of Ba is wide enough to take in part of the neighbours' states, so its weight at the Fermi level can be too high.", "These states are calculated without spin–orbit coupling, which would split Ba 5p."], "values": {"filled_shells": {"Ba 5p": {"electrons_per_atom": 6.0, "centre_eV": -14.34, "lower_mark_eV": -14.6, "upper_mark_eV": -14.1}, "Ag 4d": {"electrons_per_atom": 9.9, "centre_eV": -4.85, "lower_mark_eV": -5.0, "upper_mark_eV": -4.7}}, "states_at_the_fermi_level_per_eV_per_atom": 0.91, "mean_states_per_eV_per_atom_in_ranges_from_the_fermi_level": {"−1.5 to 0 eV": 0.45, "−0.3 to 0 eV": 0.94, "0 to 0.3 eV": 0.97, "0 to 1.5 eV": 0.9}, "shares_at_the_fermi_level_percent": {"Ba 5d": 67, "Ag 4d": 1, "the rest": 32}, "states_at_the_fermi_level_per_eV_per_atom_of_its_element": {"Ba 5d": 1.21, "Ag 4d": 0.035}}, "structure": {"cell": {"a": 4.113, "c": 12.94}, "sites": [["Ba", "1a", 0, 0, 0], ["Ba", "2g", 0, 0, 0.3116], ["Mg", "1d", 0.5, 0.5, 0.5], ["Ag", "2h", 0.5, 0.5, 0.1591]], "relaxed_in": "r²SCAN", "starting_structure": "a calculated one from the Alexandria database"}, "ground_state": {"method": "r²SCAN", "program": "our DFT code", "energy_above_hull_meV_per_atom": 42, "magnetic_order": "none"}, "notes_on_the_results": {"notes": ["Within 1.5 eV of the Fermi level the density of states, per eV and atom and averaged over about 0.1 eV, is highest (1.29) at +1.20 eV. It stays above half of that from −0.53 to +1.43 eV. Within 1.5 eV of the Fermi level it is lowest (0.087) at the lower end of that range."]}, "run_times": {"this_property": ["Our DFT code, r²SCAN single point with density of states, 2 runs (6 atoms, 243 k-points, 1,280-point k-mesh for the density of states): 27 to 40 s each on 4 vCPUs (AMD EPYC).", "Of these, the runs added for the analysis of the shells (methods run: r²SCAN) used 2.7 vCPU-minutes.", "Of these, the runs added for the analysis of the Fermi level (methods run: r²SCAN) used 1.8 vCPU-minutes.", "A calculation may also rest on runs that weren't added for it."]}}